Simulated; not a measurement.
{"formula": "Ba2PdAu", "space_group": "P2_1/m", "property": "electric field gradients and quadrupole couplings", "method": {"name": "r²SCAN", "program": "our DFT code", "known_error": "These runs use's own PAW data, which differ from the ground state's."}, "notes": ["The gradients are for atoms at rest. Vzz is the tensor's principal value of largest size. A coupling is the size of eQVzz/h, for the isotope's tabulated quadrupole moment Q (Stone, IAEA, INDC(NDS)-0833, 2021). A site's number counts its element's sites in the structure's order.", "Spin–orbit coupling is left out, which can move the gradients at and beside Au. In our tests it moved some heavy elements' by next to nothing, and Bi's in Bi₂Se₃ by over half."], "caution": "Some of these results are doubtful; see the notes after them.", "structure": {"cell": {"a": 6.463, "b": 4.766, "c": 8.946, "beta": 110.34}, "sites": [["Ba", "2e", 0.2253, 0.25, 0.4347], ["Ba", "2e", 0.2285, 0.25, 0.928], ["Pd", "2e", 0.6399, 0.25, 0.2852], ["Au", "2e", 0.6493, 0.25, 0.7876]], "relaxed_in": "r²SCAN", "starting_structure": "a calculated one from the Open Quantum Materials Database"}, "values": {"sites": {"Ba1": {"Vzz_1e21_V_per_m2": -2.85, "asymmetry": 0.51, "isotope": "137Ba", "quadrupole_coupling_size_MHz": 16.3, "highest_NQR_line_MHz": 8.49}, "Ba2": {"Vzz_1e21_V_per_m2": -2.78, "asymmetry": 0.83, "isotope": "137Ba", "quadrupole_coupling_size_MHz": 15.9, "highest_NQR_line_MHz": 8.8}, "Pd": {"Vzz_1e21_V_per_m2": 5.02, "asymmetry": 0.24, "isotope": "105Pd", "quadrupole_coupling_size_MHz": 80.1, "highest_NQR_line_MHz": 23.7}, "Au": {"Vzz_1e21_V_per_m2": 19.0, "asymmetry": 0.33, "Vzz_axis": "along c", "isotope": "197Au", "quadrupole_coupling_size_MHz": 251, "highest_NQR_line_MHz": 128}}}, "ground_state": {"method": "r²SCAN", "program": "our DFT code", "energy_above_hull_meV_per_atom": 0, "magnetic_order": "none"}, "notes_on_the_results": {"notes": ["By Löwdin's projections in our DFT code, Au's d orbitals hold 9.71 electrons, and dxy + dx²−y² − (dxz + dyz)/2 − dz² is 0.00, with z along the axis of Vzz. These counts move charge from anions to cations, so they compare only between sites with like neighbours, and to about 0.03 electron. A positive imbalance makes Vzz more positive, but uneven p orbitals, which aren't counted, often outweigh it.", "The gradient at Pd is what is left of large parts that cancel. In our repeats of gradients over 0.3 × 10²¹ V/m² that passed our other checks, our DFT code's and VASP's sizes differed by over a quarter at 3 of 36 sites of Pd.", "The gradient at Au is less sure than the known error says. Those of linear gold(I) were 11 to 38% too small, and those of square-planar gold(III) up to 1.9 mm/s off, most of all where the measured one is near zero.", "At Ba1, Ba2 and Pd, a coarser mesh of k-points may change the gradient by up to a quarter, or by 0.04 × 10²¹ V/m² where it is small.", "Where the asymmetry is near 1, Vzz's sign and axis say little.", "The remaining notes are on the crystal's structure and ground state.", "Learned potentials relaxed some other structures of this formula and put them higher, and DFT didn't calculate them, so one may still be lower."]}, "run_times": {"this_property": ["Our DFT code, r²SCAN single point with electric field gradients (8 atoms, 1,540 k-points): 78 s on 16 vCPUs (Intel Xeon).", "Our DFT code, r²SCAN single point with electric field gradients on a coarser k-mesh as a check (8 atoms, 756 k-points): 44 s on 4 vCPUs (Intel Xeon).", "Our DFT code, r²SCAN single point (8 atoms, 336 k-points): 16 s on 16 vCPUs (AMD EPYC).", "Together these used 28 vCPU-minutes."]}}